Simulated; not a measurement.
{"material": "ScZn on AlN(000-1)", "family": "contacts to nitride semiconductors", "design": {"semiconductor": "AlN", "face": "(000-1)", "contact": "ScZn"}, "name": "ScZn on AlN(000-1)", "semiconductor": "AlN", "semiconductor_face": "(000-1)", "contact": "ScZn", "contact_structure": "relaxed from COD 1527719", "contact_space_group": "Pm-3m", "spin": "none, so any magnetic order is left out", "terminating_element": null, "segregated_element": null, "method": "Periodic cells of alternating semiconductor and contact, each with two interfaces and its own orientation of the contact, which takes the strain. The learned potential PET-MAD chose each cell's endings and arrangement. Our DFT code then relaxed all but the semiconductor's middle in r²SCAN (PAW, 480 eV). A barrier joins r²SCAN's Fermi level to the bulk's HSE06 band edges through the electrostatic potential in that middle, with spin–orbit coupling in the valence edge. It is the named face's, and the interface energy is the mean of that face's and the opposite one's. The interface energy is against the bulk semiconductor and the strained contact, whose strain energy is the learned potential's, at the chemical potentials given, which are in the middle of any range that is left free, and against the pure element for any added atoms. That with no reservoir has each cell at the potentials that favour it least, of those that the two crystals allow. A relaxation has settled once its forces are under 0.12 eV/Å and the next step promises under 0.03 eV, or once they are under 0.35 eV/Å and two steps have gained under 0.03 eV.", "check_against_measurements": {"summary": "This method failed its comparison with measurements on such contacts. Against published electron barriers of 13 contacts on GaN and AlN, it was 1.16 eV off (root mean square), though studies of n-type and p-type layers differ by more than that among themselves. Within one study, the difference between two contacts was 1.00 eV off, which is worse than the 0.42 eV of predicting none. AlGaN₂, BN, most compounds and interface energies are unchecked. That comparison came before the search was made to favour stoichiometric faces, and a rerun of most of its cases was still worse than predicting none. The calculated gaps of GaN and AlN are 3.15 and 5.61 eV, against a measured 3.43 (Liu et al., MRS Proceedings) and 6.02 (Physical Review B 82, 075208, 2010). So these values are this method's, and aren't known to be a real contact's.", "properties": {}}, "notes": ["on this polar face the barrier is rough, as the potential's slope in the semiconductor's middle is followed in a straight line to the face", "every interface is clean and at 0 K; the search lets the outer 3 to 4 Å of each crystal mix, which for a reactive metal can take up most or all of the contact, as that may be only 11 Å thick", "the search is short and can miss the lowest arrangement, and the barriers have no image lowering or band bending", "the k-mesh is shifted to leave out the zone's centre, so states at a band's very edge aren't sampled; a negative barrier means that the Fermi level lies in the band, and its size is rough", "VASP supplied the band edges' small steps from the k-mesh to the true extrema, and the spin–orbit shift", "in choosing the cells, any more or less N than a stoichiometric face has was priced at whichever end of the semiconductor's range of chemical potentials favours it least", "the search could add or remove outer atoms, so the element that meets the contact needn't be the one that usually ends this face"], "caution": "Some of these results are doubtful; see the notes after them.", "electron_barrier_eV": 1.65, "hole_barrier_eV": 3.96, "hse06_band_gap_eV": 5.61, "interface_energy_J_per_m2": 1.3, "interface_energy_with_no_reservoir_J_per_m2": 1.67, "values_are": "means over the cells", "cells_without_a_result": 0, "barrier_standard_error_eV": 0.36, "barrier_standard_error_is": "from these cells' scatter", "chemical_potentials_against_the_elements_eV": {"Al": -1.63, "N": -1.63, "Sc": -0.43, "Zn": -0.43}, "cells": [{"contact_face": "(111)", "contact_strains_percent": [0.7, 0.7], "area_angstrom2": 58.5, "formula": "Al63N63Sc20Zn18", "electron_barrier_eV": 1.29, "hole_barrier_eV": 4.31, "interface_energy_J_per_m2": 1.39, "rough_electron_barrier_at_the_opposite_face_eV": 2.88, "k_mesh": [4, 4, 1], "largest_force_eV_per_angstrom": 0.073, "relaxation_settled": true, "thickest_mixed_layer_angstrom": 2.2, "contact_atoms": 38, "contact_atoms_over_3.6_angstrom_from_the_semiconductors": 21, "structure_from_the_learned_potential": {"lattice_angstrom": [[6.212, 5.38, 0.0], [-7.765, 2.69, 0.0], [6.263, 0.804, 34.901]], "species": ["Zn", "Zn", "Zn", "Sc", "Sc", "Sc", "Zn", "Zn", "Zn", "Al", "Al", "Sc", "Sc", "Al", "Al", "Al", "Al", "Al", "N", "N", "N", "N", "N", "N", "N", "Al", "Al", "Al", "Al", "Al", "Al", "Al", "N", "N", "N", "N", "N", "N", "N", "Al", "Al", "Al", "Al", "Al", "Al", "Al", "N", "N", "N", "N", "N", "N", "N", "Al", "Al", "Al", "Al", "Al", "Al", "Al", "N", "N", "N", "N", "N", "N", "N", "Al", "Al", "Al", "Al", "Al", "Al", "Al", "N", "N", "N", "N", "N", "N", "N", "Al", "Al", "Al", "Al", "Al", "Al", "Al", "N", "N", "N", "N", "N", "N", "N", "Al", "Al", "Al", "Al", "Al", "Al", "Al", "N", "N", "N", "N", "N", "N", "N", "Al", "Al", "Al", "Al", "Al", "Al", "Al", "N", "N", "N", "N", "N", "N", "N", "Al", "Al", "Al", "Al", "Al", "Al", "Al", "N", "N", "N", "N", "N", "N", "N", "Sc", "Sc", "Sc", "Sc", "Sc", "Zn", "Sc", "Zn", "Zn", "Zn", "Zn", "Zn", "Sc", "Sc", "Sc", "Zn", "Zn", "Zn", "Sc", "Sc", "Sc", "Zn", "Zn", "Zn", "Sc", "Sc", "Sc"], "cartesian_positions_angstrom": [[-2.787, 1.812, -15.144], [-1.328, 6.289, -15.079], [1.744, 2.71, -14.228], [-5.44, 2.682, -13.869], [3.892, 4.475, -13.656], [-0.839, 3.664, -13.605], [-0.197, 0.99, -12.839], [-3.565, 4.51, -12.774], [1.325, 5.356, -12.663], [-2.859, 1.781, -12.662], [-1.28, 6.37, -12.511], [1.554, 2.738, -10.726], [-4.635, 2.66, -10.454], [3.101, 5.389, -10.267], [-1.557, 2.663, -10.269], [-3.077, 5.388, -10.236], [-0.032, 0.029, -10.189], [-0.002, 5.35, -10.181], [3.163, 3.612, -9.706], [-0.044, 3.576, -9.692], [-6.271, 3.623, -9.694], [-1.539, 6.298, -9.663], [-1.581, 0.893, -9.636], [-3.026, 3.629, -9.63], [1.55, 6.173, -9.602], [3.098, 3.589, -7.779], [-6.207, 3.609, -7.786], [0.005, 3.566, -7.769], [-3.095, 3.591, -7.736], [-1.553, 6.279, -7.72], [1.553, 6.267, -7.717], [-1.562, 0.895, -7.72], [-4.662, 2.696, -7.19], [0.01, 0.007, -7.186], [1.558, 2.695, -7.183], [-3.113, 5.389, -7.18], [-0.008, 5.364, -7.178], [-1.547, 2.686, -7.167], [3.106, 5.37, -7.162], [-4.661, 2.694, -5.269], [-3.111, 5.382, -5.264], [-1.549, 2.69, -5.259], [-0.002, 5.372, -5.262], [0.007, 0.004, -5.266], [1.556, 2.691, -5.271], [3.107, 5.374, -5.256], [-6.21, 3.589, -4.687], [3.104, 3.584, -4.682], [-3.107, 3.587, -4.691], [-1.554, 6.277, -4.692], [-1.551, 0.895, -4.688], [0.003, 3.584, -4.684], [1.55, 6.277, -4.692], [-6.212, 3.586, -2.781], [3.106, 3.586, -2.781], [-3.106, 3.586, -2.781], [-1.553, 6.276, -2.781], [-1.553, 0.897, -2.781], [0.0, 3.586, -2.781], [1.553, 6.276, -2.781], [-4.659, 2.69, -2.193], [-3.106, 5.38, -2.193], [-1.553, 2.69, -2.193], [0.0, 5.38, -2.193], [0.0, 0.0, -2.193], [1.553, 2.69, -2.193], [3.106, 5.38, -2.193], [-4.659, 2.69, -0.294], [-3.106, 5.38, -0.294], [-1.553, 2.69, -0.294], [0.0, 5.38, -0.294], [0.0, 0.0, -0.294], [1.553, 2.69, -0.294], [3.106, 5.38, -0.294], [-6.212, 3.586, 0.294], [3.106, 3.586, 0.294], [-3.106, 3.586, 0.294], [-1.553, 6.276, 0.294], [-1.553, 0.897, 0.294], [0.0, 3.586, 0.294], [1.553, 6.276, 0.294], [-6.212, 3.586, 2.193], [3.106, 3.586, 2.193], [-3.106, 3.586, 2.193], [-1.553, 6.276, 2.193], [-1.553, 0.897, 2.193], [0.0, 3.586, 2.193], [1.553, 6.276, 2.193], [-4.659, 2.69, 2.781], [-3.106, 5.38, 2.781], [-1.553, 2.69, 2.781], [0.0, 5.38, 2.781], [0.0, 0.0, 2.781], [1.553, 2.69, 2.781], [3.106, 5.38, 2.781], [-4.657, 2.69, 4.665], [-3.105, 5.378, 4.663], [-1.552, 2.695, 4.663], [-0.0, 5.379, 4.66], [-0.0, -0.004, 4.662], [1.558, 2.692, 4.665], [3.104, 5.379, 4.662], [-6.214, 3.586, 5.284], [3.112, 3.587, 5.296], [-3.106, 3.588, 5.299], [-1.553, 6.269, 5.294], [-1.555, 0.899, 5.275], [0.004, 3.589, 5.29], [1.548, 6.274, 5.29], [-1.56, 0.904, 7.137], [-6.218, 3.585, 7.151], [0.015, 3.588, 7.159], [1.539, 6.278, 7.159], [-1.563, 6.26, 7.166], [-3.104, 3.59, 7.175], [3.123, 3.588, 7.17], [6.191, 5.371, 7.764], [-1.532, 2.689, 7.783], [-4.669, 2.687, 7.787], [1.572, 2.688, 7.787], [3.1, 5.399, 7.786], [-0.006, 5.376, 7.831], [-3.103, 5.375, 7.844], [6.165, 5.367, 9.604], [-1.515, 2.73, 9.637], [-4.684, 2.73, 9.642], [1.639, 2.67, 9.641], [3.095, 5.419, 9.633], [-0.041, 5.346, 9.699], [-3.111, 5.328, 9.739], [-3.084, 3.518, 10.308], [-6.277, 3.556, 10.297], [0.076, 3.549, 10.374], [3.128, 3.66, 10.357], [-1.558, 0.931, 10.394], [-1.572, 6.291, 10.429], [1.518, 6.292, 10.417], [0.058, 1.824, 11.906], [-0.036, 7.2, 11.947], [-3.14, 1.914, 11.943], [1.599, 4.403, 12.016], [4.622, 4.498, 12.034], [-4.806, 4.199, 12.733], [-1.705, 4.486, 12.982], [2.966, 5.526, 14.087], [-6.653, 3.434, 14.181], [-1.384, 1.895, 14.239], [0.356, 6.009, 14.372], [3.653, 3.066, 14.327], [-2.145, 7.182, 15.314], [0.921, 3.404, 15.1], [-3.968, 2.746, 15.113], [-1.649, 4.398, 16.03], [-6.355, 3.575, 16.615], [2.863, 5.318, 16.503], [-1.28, 1.774, 17.11], [0.296, 6.193, 17.306], [-4.211, 5.326, 17.104], [-2.364, 7.2, 18.33], [0.914, 3.399, 18.079], [-3.805, 2.683, 18.216], [-1.675, 4.476, 19.09], [-6.389, 3.432, 19.297], [2.767, 5.337, 19.223]]}, "structure_relaxed_in_r2scan": {"lattice_angstrom": [[6.212, 5.38, 0.0], [-7.765, 2.69, 0.0], [6.282, 0.725, 34.867]], "species": ["Zn", "Zn", "Zn", "Sc", "Sc", "Sc", "Zn", "Zn", "Zn", "Al", "Al", "Sc", "Sc", "Al", "Al", "Al", "Al", "Al", "N", "N", "N", "N", "N", "N", "N", "Al", "Al", "Al", "Al", "Al", "Al", "Al", "N", "N", "N", "N", "N", "N", "N", "Al", "Al", "Al", "Al", "Al", "Al", "Al", "N", "N", "N", "N", "N", "N", "N", "Al", "Al", "Al", "Al", "Al", "Al", "Al", "N", "N", "N", "N", "N", "N", "N", "Al", "Al", "Al", "Al", "Al", "Al", "Al", "N", "N", "N", "N", "N", "N", "N", "Al", "Al", "Al", "Al", "Al", "Al", "Al", "N", "N", "N", "N", "N", "N", "N", "Al", "Al", "Al", "Al", "Al", "Al", "Al", "N", "N", "N", "N", "N", "N", "N", "Al", "Al", "Al", "Al", "Al", "Al", "Al", "N", "N", "N", "N", "N", "N", "N", "Al", "Al", "Al", "Al", "Al", "Al", "Al", "N", "N", "N", "N", "N", "N", "N", "Sc", "Sc", "Sc", "Sc", "Sc", "Zn", "Sc", "Zn", "Zn", "Zn", "Zn", "Zn", "Sc", "Sc", "Sc", "Zn", "Zn", "Zn", "Sc", "Sc", "Sc", "Zn", "Zn", "Zn", "Sc", "Sc", "Sc"], "cartesian_positions_angstrom": [[-2.803, 1.854, -15.119], [-1.28, 6.302, -15.064], [1.744, 2.724, -14.431], [-5.426, 2.732, -13.822], [3.88, 4.464, -13.737], [-0.808, 3.644, -13.634], [-0.224, 0.954, -12.826], [-3.547, 4.517, -12.747], [1.304, 5.395, -12.691], [-2.851, 1.75, -12.64], [-1.305, 6.359, -12.535], [1.549, 2.731, -10.715], [-4.631, 2.67, -10.475], [3.102, 5.39, -10.29], [-1.568, 2.656, -10.275], [-3.09, 5.379, -10.263], [-0.027, 0.028, -10.237], [-0.002, 5.352, -10.222], [3.166, 3.618, -9.7], [-0.056, 3.582, -9.693], [-6.273, 3.612, -9.682], [-1.544, 6.295, -9.675], [-1.575, 0.885, -9.632], [-3.024, 3.628, -9.614], [1.547, 6.173, -9.607], [3.099, 3.592, -7.799], [-6.209, 3.605, -7.799], [0.001, 3.569, -7.791], [-3.094, 3.59, -7.746], [-1.554, 6.278, -7.751], [1.551, 6.267, -7.739], [-1.56, 0.89, -7.738], [-4.662, 2.694, -7.179], [0.009, 0.002, -7.174], [1.557, 2.697, -7.179], [-3.112, 5.39, -7.17], [-0.01, 5.366, -7.172], [-1.546, 2.682, -7.157], [3.105, 5.372, -7.153], [-4.662, 2.693, -5.279], [-3.11, 5.384, -5.274], [-1.549, 2.688, -5.267], [-0.004, 5.373, -5.274], [0.005, 0.002, -5.275], [1.555, 2.692, -5.282], [3.106, 5.375, -5.266], [-6.211, 3.59, -4.677], [3.104, 3.585, -4.671], [-3.106, 3.587, -4.679], [-1.554, 6.276, -4.678], [-1.551, 0.894, -4.674], [0.003, 3.585, -4.673], [1.55, 6.277, -4.68], [-6.212, 3.586, -2.781], [3.106, 3.586, -2.781], [-3.106, 3.586, -2.781], [-1.553, 6.276, -2.781], [-1.553, 0.897, -2.781], [0.0, 3.586, -2.781], [1.553, 6.276, -2.781], [-4.659, 2.69, -2.193], [-3.106, 5.38, -2.193], [-1.553, 2.69, -2.193], [0.0, 5.38, -2.193], [0.0, 0.0, -2.193], [1.553, 2.69, -2.193], [3.106, 5.38, -2.193], [-4.659, 2.69, -0.294], [-3.106, 5.38, -0.294], [-1.553, 2.69, -0.294], [0.0, 5.38, -0.294], [0.0, 0.0, -0.294], [1.553, 2.69, -0.294], [3.106, 5.38, -0.294], [-6.212, 3.586, 0.294], [3.106, 3.586, 0.294], [-3.106, 3.586, 0.294], [-1.553, 6.276, 0.294], [-1.553, 0.897, 0.294], [0.0, 3.586, 0.294], [1.553, 6.276, 0.294], [-6.212, 3.586, 2.193], [3.106, 3.586, 2.193], [-3.106, 3.586, 2.193], [-1.553, 6.276, 2.193], [-1.553, 0.897, 2.193], [0.0, 3.586, 2.193], [1.553, 6.276, 2.193], [-4.659, 2.69, 2.781], [-3.106, 5.38, 2.781], [-1.553, 2.69, 2.781], [0.0, 5.38, 2.781], [0.0, 0.0, 2.781], [1.553, 2.69, 2.781], [3.106, 5.38, 2.781], [-4.658, 2.692, 4.678], [-3.105, 5.379, 4.677], [-1.554, 2.696, 4.676], [-0.002, 5.382, 4.672], [-0.002, -0.002, 4.675], [1.558, 2.693, 4.678], [3.104, 5.381, 4.673], [-6.215, 3.587, 5.27], [3.114, 3.593, 5.28], [-3.107, 3.589, 5.286], [-1.553, 6.273, 5.282], [-1.556, 0.901, 5.265], [0.004, 3.592, 5.271], [1.549, 6.276, 5.275], [-1.561, 0.908, 7.15], [-6.22, 3.584, 7.161], [0.016, 3.592, 7.162], [1.541, 6.278, 7.168], [-1.565, 6.264, 7.18], [-3.106, 3.592, 7.19], [3.129, 3.598, 7.179], [6.189, 5.377, 7.745], [-1.531, 2.694, 7.749], [-4.672, 2.685, 7.756], [1.573, 2.693, 7.736], [3.1, 5.406, 7.773], [-0.004, 5.379, 7.793], [-3.105, 5.378, 7.81], [6.169, 5.378, 9.62], [-1.522, 2.734, 9.631], [-4.686, 2.726, 9.642], [1.644, 2.68, 9.61], [3.095, 5.423, 9.662], [-0.04, 5.339, 9.69], [-3.113, 5.333, 9.75], [-3.093, 3.517, 10.238], [-6.264, 3.579, 10.22], [0.089, 3.545, 10.302], [3.121, 3.654, 10.288], [-1.562, 0.945, 10.34], [-1.569, 6.293, 10.34], [1.508, 6.29, 10.373], [0.107, 1.835, 11.844], [-0.097, 7.177, 11.912], [-3.173, 1.936, 11.95], [1.654, 4.405, 12.019], [4.697, 4.597, 12.04], [-4.787, 4.093, 12.77], [-1.769, 4.49, 13.408], [2.986, 5.527, 14.082], [-6.721, 3.367, 14.095], [-1.374, 1.817, 14.172], [0.419, 6.0, 14.336], [3.61, 3.108, 14.237], [-2.135, 7.116, 15.337], [0.936, 3.366, 15.117], [-3.979, 2.726, 15.147], [-1.598, 4.349, 16.229], [-6.354, 3.521, 16.572], [2.815, 5.278, 16.476], [-1.284, 1.718, 17.085], [0.303, 6.136, 17.389], [-4.195, 5.298, 17.08], [-2.313, 7.145, 18.31], [0.895, 3.357, 18.083], [-3.82, 2.641, 18.134], [-1.702, 4.369, 19.103], [-6.362, 3.43, 19.238], [2.846, 5.279, 19.187]]}}, {"contact_face": "(111)", "contact_strains_percent": [-1.1, -1.1], "area_angstrom2": 75.2, "formula": "Al78N81Sc29Zn27", "electron_barrier_eV": 2.0, "hole_barrier_eV": 3.6, "interface_energy_J_per_m2": 1.21, "rough_electron_barrier_at_the_opposite_face_eV": 2.11, "k_mesh": [4, 4, 1], "largest_force_eV_per_angstrom": 0.081, "relaxation_settled": true, "thickest_mixed_layer_angstrom": 0.0, "contact_atoms": 56, "contact_atoms_over_3.6_angstrom_from_the_semiconductors": 35, "structure_from_the_learned_potential": {"lattice_angstrom": [[9.318, 0.0, 0.0], [4.659, 8.069, 0.0], [-1.31, -0.121, 36.148]], "species": ["Zn", "Zn", "Zn", "Zn", "Sc", "Sc", "Sc", "Sc", "Zn", "Zn", "Zn", "Zn", "Zn", "Sc", "Sc", "Sc", "Sc", "Al", "Al", "Al", "Al", "Al", "N", "N", "N", "N", "N", "N", "N", "N", "N", "Al", "Al", "Al", "Al", "Al", "Al", "Al", "Al", "Al", "Al", "N", "N", "N", "N", "N", "N", "N", "N", "N", "Al", "Al", "Al", "Al", "Al", "Al", "Al", "Al", "Al", "N", "N", "N", "N", "N", "N", "N", "N", "N", "Al", "Al", "Al", "Al", "Al", "Al", "Al", "Al", "Al", "N", "N", "N", "N", "N", "N", "N", "N", "N", "Al", "Al", "Al", "Al", "Al", "Al", "Al", "Al", "Al", "N", "N", "N", "N", "N", "N", "N", "N", "N", "Al", "Al", "Al", "Al", "Al", "Al", "Al", "Al", "Al", "N", "N", "N", "N", "N", "N", "N", "N", "N", "Al", "Al", "Al", "Al", "Al", "Al", "Al", "Al", "Al", "N", "N", "N", "N", "N", "N", "N", "N", "N", "Al", "Al", "Al", "Al", "Al", "Al", "Al", "Al", "Al", "N", "N", "N", "N", "N", "N", "N", "N", "N", "Al", "Al", "Al", "Al", "Al", "Al", "Al", "Al", "Al", "N", "N", "N", "N", "N", "N", "N", "N", "N", "Sc", "Sc", "Sc", "Sc", "Zn", "Sc", "Zn", "Zn", "Zn", "Zn", "Zn", "Sc", "Sc", "Sc", "Sc", "Zn", "Zn", "Zn", "Zn", "Sc", "Sc", "Sc", "Sc", "Zn", "Zn", "Zn", "Zn", "Sc", "Sc", "Sc", "Sc", "Zn", "Zn", "Zn", "Zn", "Sc", "Sc", "Sc", "Sc"], "cartesian_positions_angstrom": [[7.647, 6.376, -15.17], [5.299, 2.35, -14.722], [10.014, 2.313, -14.297], [12.343, 6.358, -14.28], [9.946, 5.044, -13.83], [5.426, 5.067, -13.711], [3.009, 0.883, -13.707], [7.694, 0.97, -13.205], [2.97, 3.69, -13.079], [5.332, 7.712, -12.758], [10.033, 7.644, -12.73], [7.74, 3.679, -12.72], [7.676, 6.366, -12.65], [5.208, 2.417, -11.927], [3.185, 5.423, -10.677], [1.556, 2.604, -10.681], [9.291, 5.4, -10.475], [6.22, 5.367, -10.352], [7.777, 8.068, -10.344], [6.248, 0.054, -10.292], [7.744, 2.637, -10.29], [4.692, 8.056, -10.251], [10.922, 6.358, -9.702], [9.276, 3.507, -9.701], [4.732, 6.274, -9.659], [1.594, 0.841, -9.655], [4.669, 0.915, -9.643], [6.197, 3.563, -9.648], [7.687, 6.319, -9.648], [7.798, 0.88, -9.647], [3.076, 3.604, -9.633], [4.604, 2.717, -9.304], [10.887, 6.286, -7.808], [9.318, 3.57, -7.807], [4.665, 6.275, -7.771], [1.558, 0.894, -7.769], [7.757, 6.28, -7.765], [7.786, 0.886, -7.742], [2.954, 3.676, -7.707], [4.663, 0.777, -7.671], [6.315, 3.642, -7.674], [4.641, 2.699, -7.335], [9.328, 5.374, -7.217], [4.671, 8.062, -7.175], [10.897, 8.056, -7.159], [7.789, 2.676, -7.16], [7.753, 8.055, -7.151], [6.217, 5.396, -7.152], [12.418, 5.418, -7.152], [10.836, 2.677, -7.151], [0.006, -0.003, -5.265], [10.854, 2.683, -5.251], [12.422, 5.398, -5.252], [7.755, 8.062, -5.246], [4.651, 2.695, -5.277], [6.213, 5.392, -5.247], [10.885, 8.06, -5.25], [7.78, 2.683, -5.251], [9.323, 5.377, -5.284], [7.77, 0.893, -4.686], [9.316, 3.593, -4.682], [10.864, 6.274, -4.682], [1.553, 0.895, -4.681], [3.107, 3.585, -4.716], [4.66, 6.277, -4.681], [4.66, 0.907, -4.721], [6.204, 3.579, -4.721], [7.772, 6.271, -4.686], [7.765, 0.897, -2.781], [9.318, 3.586, -2.781], [10.871, 6.276, -2.781], [1.553, 0.897, -2.781], [3.106, 3.586, -2.781], [4.659, 6.276, -2.781], [4.659, 0.897, -2.781], [6.212, 3.586, -2.781], [7.765, 6.276, -2.781], [0.0, 0.0, -2.193], [10.871, 2.69, -2.193], [12.424, 5.38, -2.193], [7.765, 8.069, -2.193], [4.659, 2.69, -2.193], [6.212, 5.38, -2.193], [10.871, 8.069, -2.193], [7.765, 2.69, -2.193], [9.318, 5.38, -2.193], [0.0, 0.0, -0.294], [10.871, 2.69, -0.294], [12.424, 5.38, -0.294], [7.765, 8.069, -0.294], [4.659, 2.69, -0.294], [6.212, 5.38, -0.294], [10.871, 8.069, -0.294], [7.765, 2.69, -0.294], [9.318, 5.38, -0.294], [7.765, 0.897, 0.294], [9.318, 3.586, 0.294], [10.871, 6.276, 0.294], [1.553, 0.897, 0.294], [3.106, 3.586, 0.294], [4.659, 6.276, 0.294], [4.659, 0.897, 0.294], [6.212, 3.586, 0.294], [7.765, 6.276, 0.294], [7.765, 0.897, 2.193], [9.318, 3.586, 2.193], [10.871, 6.276, 2.193], [1.553, 0.897, 2.193], [3.106, 3.586, 2.193], [4.659, 6.276, 2.193], [4.659, 0.897, 2.193], [6.212, 3.586, 2.193], [7.765, 6.276, 2.193], [0.0, 0.0, 2.781], [10.871, 2.69, 2.781], [12.424, 5.38, 2.781], [7.765, 8.069, 2.781], [4.659, 2.69, 2.781], [6.212, 5.38, 2.781], [10.871, 8.069, 2.781], [7.765, 2.69, 2.781], [9.318, 5.38, 2.781], [-0.003, 0.002, 4.665], [10.868, 2.691, 4.665], [12.418, 5.382, 4.668], [7.771, 8.066, 4.668], [4.663, 2.691, 4.67], [6.215, 5.378, 4.67], [10.872, 8.067, 4.67], [7.767, 2.69, 4.671], [9.32, 5.379, 4.673], [7.76, 0.896, 5.291], [9.318, 3.589, 5.298], [10.867, 6.277, 5.312], [1.554, 0.895, 5.268], [3.101, 3.589, 5.276], [4.653, 6.276, 5.273], [4.665, 0.895, 5.283], [6.218, 3.585, 5.285], [7.77, 6.272, 5.288], [1.561, 0.889, 7.137], [4.656, 6.282, 7.14], [3.097, 3.581, 7.146], [6.219, 3.588, 7.165], [4.663, 0.898, 7.161], [7.768, 6.277, 7.169], [7.761, 0.897, 7.171], [9.321, 3.584, 7.182], [10.858, 6.281, 7.199], [4.65, 2.7, 7.751], [7.774, 8.072, 7.759], [6.199, 5.389, 7.758], [9.32, 0.003, 7.76], [1.555, 2.673, 7.781], [7.776, 2.682, 7.81], [3.108, 5.376, 7.794], [6.212, 0.004, 7.845], [9.314, 5.373, 7.849], [4.658, 2.723, 9.611], [6.192, 5.384, 9.623], [3.122, 0.019, 9.634], [0.059, 0.039, 9.616], [3.187, 5.333, 9.638], [1.566, 2.575, 9.645], [7.77, 2.686, 9.691], [6.161, 0.08, 9.726], [9.224, 5.385, 9.732], [6.206, 3.602, 10.179], [7.69, 6.317, 10.3], [4.612, 0.972, 10.309], [1.584, 0.83, 10.34], [4.655, 6.34, 10.353], [3.064, 3.554, 10.352], [7.815, 0.866, 10.409], [9.378, 3.539, 10.412], [10.897, 6.254, 10.445], [10.92, 4.37, 11.763], [12.503, 7.181, 11.783], [6.455, 6.963, 12.036], [3.831, 1.828, 12.22], [6.235, 3.711, 12.156], [8.846, 2.046, 12.394], [9.616, 6.965, 12.424], [8.521, 4.876, 13.649], [4.118, 4.87, 13.659], [6.341, 0.828, 13.719], [1.684, 1.01, 13.896], [13.365, 7.598, 14.706], [10.988, 3.648, 14.685], [8.646, 7.602, 14.769], [6.37, 3.448, 14.743], [11.013, 6.309, 15.679], [8.753, 2.189, 15.59], [6.35, 6.162, 15.178], [3.964, 2.224, 15.415], [1.709, 0.85, 16.657], [4.051, 4.893, 16.585], [6.339, 0.898, 16.653], [8.646, 4.902, 16.585], [8.74, 7.577, 17.691], [6.377, 3.537, 17.699], [13.279, 7.619, 17.62], [10.984, 3.569, 17.508], [8.731, 2.222, 18.593], [11.036, 6.186, 18.586], [3.984, 2.24, 18.477], [6.328, 6.265, 18.28], [1.731, 0.751, 19.582], [4.152, 4.928, 19.555], [6.322, 0.878, 19.479], [8.557, 4.974, 19.458], [6.392, 3.426, 20.546], [8.809, 7.617, 20.547], [10.995, 3.568, 20.397], [13.223, 7.656, 20.536]]}, "structure_relaxed_in_r2scan": {"lattice_angstrom": [[9.318, 0.0, 0.0], [4.659, 8.069, 0.0], [-1.24, -0.176, 36.137]], "species": ["Zn", "Zn", "Zn", "Zn", "Sc", "Sc", "Sc", "Sc", "Zn", "Zn", "Zn", "Zn", "Zn", "Sc", "Sc", "Sc", "Sc", "Al", "Al", "Al", "Al", "Al", "N", "N", "N", "N", "N", "N", "N", "N", "N", "Al", "Al", "Al", "Al", "Al", "Al", "Al", "Al", "Al", "Al", "N", "N", "N", "N", "N", "N", "N", "N", "N", "Al", "Al", "Al", "Al", "Al", "Al", "Al", "Al", "Al", "N", "N", "N", "N", "N", "N", "N", "N", "N", "Al", "Al", "Al", "Al", "Al", "Al", "Al", "Al", "Al", "N", "N", "N", "N", "N", "N", "N", "N", "N", "Al", "Al", "Al", "Al", "Al", "Al", "Al", "Al", "Al", "N", "N", "N", "N", "N", "N", "N", "N", "N", "Al", "Al", "Al", "Al", "Al", "Al", "Al", "Al", "Al", "N", "N", "N", "N", "N", "N", "N", "N", "N", "Al", "Al", "Al", "Al", "Al", "Al", "Al", "Al", "Al", "N", "N", "N", "N", "N", "N", "N", "N", "N", "Al", "Al", "Al", "Al", "Al", "Al", "Al", "Al", "Al", "N", "N", "N", "N", "N", "N", "N", "N", "N", "Al", "Al", "Al", "Al", "Al", "Al", "Al", "Al", "Al", "N", "N", "N", "N", "N", "N", "N", "N", "N", "Sc", "Sc", "Sc", "Sc", "Zn", "Sc", "Zn", "Zn", "Zn", "Zn", "Zn", "Sc", "Sc", "Sc", "Sc", "Zn", "Zn", "Zn", "Zn", "Sc", "Sc", "Sc", "Sc", "Zn", "Zn", "Zn", "Zn", "Sc", "Sc", "Sc", "Sc", "Zn", "Zn", "Zn", "Zn", "Sc", "Sc", "Sc", "Sc"], "cartesian_positions_angstrom": [[7.634, 6.364, -15.149], [5.235, 2.347, -14.771], [9.976, 2.309, -14.283], [12.31, 6.362, -14.243], [9.918, 5.034, -13.856], [5.372, 5.055, -13.724], [2.966, 0.907, -13.709], [7.662, 0.972, -13.254], [2.938, 3.702, -13.034], [5.274, 7.723, -12.783], [10.021, 7.616, -12.744], [7.746, 3.674, -12.738], [7.629, 6.365, -12.654], [5.22, 2.395, -11.976], [3.188, 5.409, -10.675], [1.571, 2.606, -10.677], [9.306, 5.388, -10.507], [6.208, 5.359, -10.392], [7.782, 8.085, -10.387], [6.254, 0.051, -10.319], [7.747, 2.624, -10.321], [4.683, 8.059, -10.291], [10.918, 6.366, -9.686], [9.264, 3.502, -9.686], [4.735, 6.28, -9.663], [1.589, 0.832, -9.659], [4.67, 0.921, -9.642], [6.191, 3.559, -9.654], [7.691, 6.319, -9.676], [7.795, 0.878, -9.624], [3.05, 3.619, -9.577], [4.585, 2.727, -9.338], [10.887, 6.287, -7.821], [9.317, 3.568, -7.821], [4.666, 6.274, -7.796], [1.559, 0.892, -7.794], [7.758, 6.28, -7.804], [7.786, 0.884, -7.754], [2.953, 3.675, -7.707], [4.665, 0.778, -7.711], [6.317, 3.639, -7.717], [4.646, 2.698, -7.317], [9.325, 5.376, -7.207], [4.674, 8.06, -7.162], [10.89, 8.059, -7.145], [7.783, 2.679, -7.147], [7.758, 8.054, -7.148], [6.221, 5.392, -7.151], [12.42, 5.422, -7.136], [10.833, 2.673, -7.135], [0.007, -0.004, -5.276], [10.853, 2.682, -5.257], [12.422, 5.399, -5.258], [7.756, 8.061, -5.261], [4.653, 2.694, -5.305], [6.214, 5.39, -5.263], [10.881, 8.062, -5.259], [7.776, 2.685, -5.26], [9.321, 5.378, -5.298], [7.771, 0.894, -4.673], [9.314, 3.593, -4.669], [10.863, 6.275, -4.668], [1.553, 0.893, -4.668], [3.109, 3.585, -4.701], [4.662, 6.277, -4.668], [4.66, 0.908, -4.702], [6.202, 3.58, -4.702], [7.772, 6.271, -4.675], [7.765, 0.897, -2.781], [9.318, 3.586, -2.781], [10.871, 6.276, -2.781], [1.553, 0.897, -2.781], [3.106, 3.586, -2.781], [4.659, 6.276, -2.781], [4.659, 0.897, -2.781], [6.212, 3.586, -2.781], [7.765, 6.276, -2.781], [0.0, 0.0, -2.193], [10.871, 2.69, -2.193], [12.424, 5.38, -2.193], [7.765, 8.069, -2.193], [4.659, 2.69, -2.193], [6.212, 5.38, -2.193], [10.871, 8.069, -2.193], [7.765, 2.69, -2.193], [9.318, 5.38, -2.193], [0.0, 0.0, -0.294], [10.871, 2.69, -0.294], [12.424, 5.38, -0.294], [7.765, 8.069, -0.294], [4.659, 2.69, -0.294], [6.212, 5.38, -0.294], [10.871, 8.069, -0.294], [7.765, 2.69, -0.294], [9.318, 5.38, -0.294], [7.765, 0.897, 0.294], [9.318, 3.586, 0.294], [10.871, 6.276, 0.294], [1.553, 0.897, 0.294], [3.106, 3.586, 0.294], [4.659, 6.276, 0.294], [4.659, 0.897, 0.294], [6.212, 3.586, 0.294], [7.765, 6.276, 0.294], [7.765, 0.897, 2.193], [9.318, 3.586, 2.193], [10.871, 6.276, 2.193], [1.553, 0.897, 2.193], [3.106, 3.586, 2.193], [4.659, 6.276, 2.193], [4.659, 0.897, 2.193], [6.212, 3.586, 2.193], [7.765, 6.276, 2.193], [0.0, 0.0, 2.781], [10.871, 2.69, 2.781], [12.424, 5.38, 2.781], [7.765, 8.069, 2.781], [4.659, 2.69, 2.781], [6.212, 5.38, 2.781], [10.871, 8.069, 2.781], [7.765, 2.69, 2.781], [9.318, 5.38, 2.781], [-0.002, 0.001, 4.678], [10.868, 2.69, 4.679], [12.418, 5.383, 4.678], [7.77, 8.067, 4.683], [4.664, 2.689, 4.683], [6.216, 5.376, 4.683], [10.87, 8.069, 4.681], [7.764, 2.69, 4.683], [9.317, 5.38, 4.682], [7.76, 0.896, 5.277], [9.316, 3.59, 5.277], [10.865, 6.28, 5.293], [1.555, 0.894, 5.256], [3.105, 3.59, 5.255], [4.655, 6.275, 5.254], [4.666, 0.895, 5.274], [6.217, 3.584, 5.276], [7.77, 6.272, 5.275], [1.564, 0.887, 7.15], [4.658, 6.283, 7.142], [3.099, 3.583, 7.143], [6.22, 3.585, 7.182], [4.662, 0.896, 7.179], [7.767, 6.277, 7.181], [7.761, 0.893, 7.18], [9.319, 3.589, 7.18], [10.857, 6.285, 7.202], [4.648, 2.699, 7.723], [7.775, 8.067, 7.736], [6.198, 5.389, 7.726], [9.319, 0.0, 7.724], [1.553, 2.684, 7.723], [7.782, 2.679, 7.778], [3.105, 5.38, 7.749], [6.213, 0.003, 7.828], [9.316, 5.377, 7.822], [4.649, 2.723, 9.612], [6.181, 5.38, 9.62], [3.1, 0.014, 9.652], [0.07, 0.029, 9.612], [3.177, 5.345, 9.61], [1.566, 2.591, 9.606], [7.775, 2.68, 9.689], [6.167, 0.083, 9.747], [9.219, 5.384, 9.736], [6.21, 3.593, 10.131], [7.68, 6.305, 10.257], [4.604, 0.969, 10.267], [1.575, 0.868, 10.229], [4.648, 6.329, 10.281], [3.057, 3.569, 10.266], [7.832, 0.863, 10.359], [9.385, 3.544, 10.348], [10.91, 6.248, 10.405], [10.936, 4.355, 11.734], [12.544, 7.154, 11.798], [6.569, 6.718, 12.192], [3.877, 1.753, 12.247], [6.271, 3.628, 12.142], [8.886, 2.018, 12.379], [9.645, 6.968, 12.423], [8.581, 4.831, 13.591], [4.167, 4.84, 13.58], [6.382, 0.858, 13.64], [1.716, 0.928, 13.872], [13.377, 7.569, 14.703], [11.05, 3.634, 14.648], [8.717, 7.571, 14.748], [6.402, 3.464, 14.722], [11.065, 6.269, 15.742], [8.806, 2.177, 15.578], [6.393, 6.182, 15.289], [4.016, 2.197, 15.419], [1.74, 0.819, 16.642], [4.109, 4.85, 16.598], [6.371, 0.904, 16.636], [8.67, 4.865, 16.594], [8.775, 7.548, 17.663], [6.402, 3.523, 17.718], [13.289, 7.581, 17.582], [11.016, 3.538, 17.466], [8.785, 2.189, 18.556], [11.066, 6.136, 18.584], [3.993, 2.202, 18.466], [6.359, 6.258, 18.295], [1.785, 0.724, 19.581], [4.213, 4.88, 19.522], [6.354, 0.836, 19.414], [8.557, 4.925, 19.433], [6.42, 3.368, 20.523], [8.855, 7.568, 20.509], [11.016, 3.54, 20.374], [13.257, 7.604, 20.491]]}}], "notes_on_the_results": {"notes": ["in 1 of its 2 cells the two crystals have mixed, so the interface isn't abrupt: the barrier there is that of the mixed layer found, and not of the contact's own crystal and face, and the interface energy includes the heat of that reaction, as far as this thin cell and short search let it go", "the search could add or remove atoms at the chemical potentials given, as if from a reservoir, and the interface energy includes what that gained; had the two crystals been their only source, with pure elements left over, the same cells would give 1.67 J/m², or less if those elements reacted in turn"]}, "run_times": ["structure search with the learned potential PET-MAD, 2 runs (164 to 215 atoms): 973 to 1,044 s each on 16 vCPUs (AMD EPYC).", "r²SCAN relaxation in our DFT code, 2 runs (164 to 215 atoms): 197 to 260 s each on 16 vCPUs (AMD EPYC, Intel Xeon).", "r²SCAN single point in our DFT code (164 atoms): 709 s on 16 vCPUs (AMD EPYC).", "r²SCAN single point in our DFT code (215 atoms): 293 s on 16 vCPUs (Intel Xeon)."]}